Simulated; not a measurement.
{"formula": "Sc2Pd3Ag3", "space_group": "P6_3/mmc", "property": "electric field gradients and quadrupole couplings", "method": {"name": "r²SCAN", "program": "our DFT code", "known_error": "In our tests on 74 crystals, 83 quadrupole couplings of various elements lay typically 10% from the measured ones, and within 25% four times in five, though small ones can be far off."}, "notes": ["The gradients are for atoms at rest. Vzz is the tensor's principal value of largest size. A coupling is the size of eQVzz/h, for the isotope's tabulated quadrupole moment Q (Stone, IAEA, INDC(NDS)-0833, 2021). A site's number counts its element's sites in the structure's order.", "The gradient at Pd is what is left of large parts that cancel. In our repeats of gradients over 0.3 × 10²¹ V/m² that passed our other checks, our DFT code's and VASP's sizes differed by over a quarter at 3 of 36 sites of Pd and 12 of 55 of Pt."], "caution": "Some of these results are doubtful; see the notes after them.", "values": {"sites": {"Sc1": {"Vzz_1e21_V_per_m2": -0.11, "asymmetry": 0.0, "Vzz_axis": "along c", "isotope": "45Sc", "quadrupole_coupling_size_MHz": 0.584, "highest_NQR_line_MHz": 0.125}, "Sc2": {"Vzz_1e21_V_per_m2": -0.73, "asymmetry": 0.0, "Vzz_axis": "along c", "isotope": "45Sc", "quadrupole_coupling_size_MHz": 3.86, "highest_NQR_line_MHz": 0.827}, "Pd": {"Vzz_1e21_V_per_m2": -8.14, "asymmetry": 0.45, "isotope": "105Pd", "quadrupole_coupling_size_MHz": 130, "highest_NQR_line_MHz": 37.5}, "Ag": {"Vzz_1e21_V_per_m2": 5.07, "asymmetry": 0.67}}}, "structure": {"cell": {"a": 5.75, "c": 9.344}, "sites": [["Sc", "2a", 0, 0, 0], ["Sc", "2c", "1/3", "2/3", 0.25], ["Pd", "6g", 0.5, 0, 0], ["Ag", "6h", 0.8296, 0.6592, 0.25]], "relaxed_in": "r²SCAN", "starting_structure": "a calculated one, made by putting other elements into a structure from the Materials Project or the Crystallography Open Database and relaxing it with the learned potential PET-OMat"}, "ground_state": {"method": "r²SCAN", "program": "our DFT code", "energy_above_hull_meV_per_atom": 57, "magnetic_order": "none"}, "notes_on_the_results": {"notes": ["At Sc1, a coarser mesh of k-points changes the gradient by 31%.", "At Pd and Ag, a coarser mesh of k-points may change the gradient by up to a quarter, or by 0.04 × 10²¹ V/m² where it is small."]}, "run_times": {"this_property": ["Our DFT code, r²SCAN single point with electric field gradients (16 atoms, 847 k-points): 11 s on 16 vCPUs (Intel Xeon).", "Our DFT code, r²SCAN single point with electric field gradients (16 atoms, 486 k-points): 32 s on 4 vCPUs (Intel Xeon).", "Together these used 5.1 vCPU-minutes."]}}